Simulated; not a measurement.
{"formula": "SnTe", "space_group": "R3m", "property": "infrared spectrum", "method": {"name": "r²SCAN+rVV10, from the harmonic vibrations at Γ and the Born charges, with the response to a field in r²SCAN", "program": "dft", "known_error": "In our tests of r²SCAN on 200 measured infrared and Raman lines of 41 crystals, half of the frequencies were within 1.6% and nine in ten within 7%, soft ones worst, but no intensity was compared with a measurement."}, "notes": ["The lines are at their harmonic, transverse frequencies. Stability away from Γ wasn't calculated. Intensities are areas, averaged over directions and for a mole of the formula as it's written. A relative one has the largest as 100. Brackets give the direction of the field that is absorbed. Only the main shares of the kinetic energy are given.", "The remaining notes are on the crystal's structure and ground state.", "The ground state's two gaps alone don't show whether spin–orbit coupling has inverted the bands.", "With spin–orbit coupling a gap in r²SCAN+rVV10 is usually too narrow, unless the bands are inverted, so it needn't be nearer the real one than the gap without."], "caution": "Some of these results are doubtful; see the notes after them.", "values": {"infrared_active_lines": 2, "strongest_line_cm-1": null}, "structure": {"cell": {"a": 4.469, "c": 11.078}, "sites": [["Sn", "3a", 0, 0, 0], ["Te", "3a", 0, 0, 0.4852]], "relaxed_in": "r²SCAN+rVV10", "starting_structure": "a calculated one from the Open Quantum Materials Database"}, "ground_state": {"method": "r²SCAN+rVV10", "program": "dft", "energy_above_hull_meV_per_atom": 0, "magnetic_order": "none"}, "notes_on_the_results": {"notes": ["In r²SCAN+rVV10 the least direct gap is only 0.24 eV, under our limit of 0.3 eV, below which the response to a field may not be converged. So the spectrum's numbers are only as calculated, and none but the number of lines counts as a value.", "By symmetry, the optical modes are A1 + E, seen in both Raman and infrared spectra.", "The Born charges, as means over directions and each element's atoms, are 6.69 for Sn and −6.69 for Te.", "The highest longitudinal wave lies at 121 cm⁻¹.", "Spin–orbit coupling more than halves the gap in r²SCAN+rVV10, so these values, which leave it out, may be far off.", "The remaining notes are on the crystal's structure and ground state.", "In r²SCAN+rVV10, a gap as narrow as this crystal's is often half the real one, or less."]}, "run_times": {"this_property": ["r²SCAN+rVV10 finite-difference Γ-point phonons with their ground state, 2 runs (2 atoms): 13 s (9×9×9 k-mesh) and 22 s (13×13×13 k-mesh) on 16 vCPUs (AMD EPYC).", "r²SCAN DFPT permittivity and Born charges with their ground state (2 atoms, 9×9×9 k-mesh, 18×18×18 k-mesh for the density and further k-points of its own for the field's response): 2.7 min on 4 vCPUs (AMD EPYC).", "Together these used 20 vCPU-minutes."]}}